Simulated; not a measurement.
{"formula": "TiS3", "space_group": "P2_1/m", "property": "point defect", "of": {"defect": "Ti vacancy"}, "method": {"name": "HSE06 supercell at one k-point, with the atoms held where r²SCAN+rVV10 left them after a search in PBEsol, and corrected for its size", "program": "VASP 6.6.1, with our DFT code for the band gap and the permittivities, and pydefect 0.10.1 for the correction", "known_error": "This sort of defect wasn't checked systematically, but donors' levels deeper than 0.1 eV were 0.3 eV from measured ones on average, and anion vacancies' 0.5 eV."}, "notes": ["Charges from +2 to −2 were calculated, in a supercell of 48 atoms whose images lie 9.6 Å apart. There, at one mean-value k-point, away from Γ, VASP relaxed twelve defect structures with PBEsol, and then, with r²SCAN+rVV10, the best at each charge that the defect held. A relaxation stops, often at its first step in the second functional, once it is predicted to gain under 4 meV more in the first or 8 meV in the second, and that gain is counted. One that runs out of steps may have up to 50 meV left. The size correction (after Kumagai and Oba) uses a static permittivity of 7 to 21 by axis, from our DFT code's perturbation theory with r²SCAN. That functional gives this crystal a direct gap of only 0.52 eV, so the permittivity is a rough one, from a coarse k-mesh that avoids the points of high symmetry."], "caution": "Some of these results are doubtful; see the notes after them.", "structure": {"cell": {"a": 4.996, "b": 3.403, "c": 8.818, "beta": 97.44}, "sites": [["Ti", "2e", 0.2155, 0.25, 0.3476], ["S", "2e", 0.0293, 0.25, 0.822], ["S", "2e", 0.6227, 0.25, 0.8254], ["S", "2e", 0.7381, 0.25, 0.4498]], "relaxed_in": "r²SCAN+rVV10", "starting_structure": "a measured one from the Crystallography Open Database"}, "values": {"host_band_gap_eV": 1.09, "further_charges_may_be_stable": true}, "ground_state": {"method": "r²SCAN+rVV10", "program": "our DFT code", "energy_above_hull_meV_per_atom": 0, "magnetic_order": "none"}, "notes_on_the_results": {"notes": ["VASP then ran HSE06 on four of the defect's structures and on the perfect cell, with the atoms held. Those are the states that were stable in r²SCAN or might become so, and the hybrid hasn't tested any other charge. The valence-band top is the perfect cell's highest level, moved by r²SCAN's step from its k-point to the true top, and the gap of 1.1 eV is HSE06's by our DFT code.", "As the Fermi level rises through the gap, the defect's charge goes from +1 to −1, then −2. (+1/−1) lies 0.57 eV above the valence-band top and 0.51 eV below the conduction-band bottom. It takes more than one electron at once (negative U), and there the charge 0 lies 0.35 eV higher. (−1/−2) lies 0.71 eV above the valence-band top and 0.38 eV below the conduction-band bottom.", "Counting from the valence-band top, the study from r²SCAN+rVV10's energies, in the same gap, has (+1/−1) unsettled at 0.40 eV; (−1/−2) at 0.72 eV. Not all of that study's levels are settled.", "At a charge of −1, with one unpaired electron and 62% of the atoms' spin on four S, its 8 nearest S (at first 2.46 to 2.66 Å away) move by up to 0.3 Å outwards. At a charge of +1, with one unpaired electron and 70% of the atoms' spin on four S, its 8 nearest S (at first 2.46 to 2.66 Å away) move by up to 0.4 Å outwards and 0.4 Å inwards. At a charge of −2, its 8 nearest S (at first 2.46 to 2.66 Å away) move by up to 0.3 Å outwards.", "The study in r²SCAN has these doubts, which the hybrid hasn't tested. Two or more of the vacancy's holes can bond the anions around it in many ways, and the search began from few of those. In our tests on cations' vacancies a wider one lowered some states by over 1 eV, and changed the stable charges of 25 of 38, mostly by adding a positive one low in the gap. So at the charges that hold that many holes the energy may be too high, and a stable charge or a level may be missing or wrong.", "The remaining notes are on the crystal's structure and ground state.", "Learned potentials relaxed some other structures of this formula and put them higher, and DFT didn't calculate them, so one may still be lower.", "In r²SCAN+rVV10, a gap as narrow as this crystal's is often half the real one, or less."]}, "run_times": {"this_property": ["Our DFT code, r²SCAN single point, 2 runs (8 atoms): 4 s (72 k-points) and 7 s (288 k-points) on 4 vCPUs.", "Our DFT code, r²SCAN single point with band energies, 4 runs (8 atoms, 150 k-points): from 5 s (bands at 4 k-points) to 11 s (bands at 244 k-points) on 4 vCPUs, summing to 31 s.", "Our DFT code, HSE06 single point with band energies (8 atoms, 120 k-points, bands at 2 k-points): 48 s on 16 vCPUs (AMD EPYC).", "Our DFT code, r²SCAN DFPT permittivity and Born charges with their ground state (8 atoms, 70 k-points): 3.3 min on 4 vCPUs (Intel Xeon 6975P-C).", "Our DFT code, r²SCAN DFPT Γ-point phonons with their ground state (8 atoms, 70 k-points): 9.9 min on 4 vCPUs (Intel Xeon 6975P-C).", "pydefect, finite-size charge corrections, 16 runs: 2 to 3 s each on 4 vCPUs, summing to 34 s.", "Its runs, timed or not, include those on the perfect crystal, and the semilocal search for the defect's structures."]}}